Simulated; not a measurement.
{"formula": "AgAu5Zn", "space_group": "P4/mmm", "property": "electric field gradients and quadrupole couplings", "method": {"name": "r²SCAN", "program": "dft", "known_error": "These runs use's own PAW data, which differ from the ground state's."}, "notes": ["The gradients are for atoms at rest. Vzz is the tensor's principal value of largest size. A coupling is the size of eQVzz/h, for the isotope's tabulated quadrupole moment Q (Stone, IAEA, INDC(NDS)-0833, 2021). A site's number counts its element's sites in the structure's order.", "Spin–orbit coupling is left out, which can move the gradients at and beside Au. In our tests it moved some heavy elements' by next to nothing, and Bi's in Bi₂Se₃ by over half."], "caution": "Some of these results are doubtful; see the notes after them.", "values": {"sites": {"Ag": {"Vzz_1e21_V_per_m2": -0.01}, "Au1": {"Vzz_1e21_V_per_m2": -4.0, "asymmetry": 0.0, "Vzz_axis": "along c", "isotope": "197Au", "quadrupole_coupling_size_MHz": 52.9, "highest_NQR_line_MHz": 26.4}, "Au2": {"Vzz_1e21_V_per_m2": -6.62, "asymmetry": 0.5, "Vzz_axis": "at right angles to c", "isotope": "197Au", "quadrupole_coupling_size_MHz": 87.6, "highest_NQR_line_MHz": 45.6}, "Zn": {"Vzz_1e21_V_per_m2": -1.19, "asymmetry": 0.0, "isotope": "67Zn", "quadrupole_coupling_size_MHz": 3.51, "highest_NQR_line_MHz": 1.05}}}, "structure": {"cell": {"a": 4.076, "c": 7.505}, "sites": [["Ag", "1a", 0, 0, 0], ["Au", "1c", 0.5, 0.5, 0], ["Au", "4i", 0, 0.5, 0.2817], ["Zn", "1d", 0.5, 0.5, 0.5]], "relaxed_in": "r²SCAN", "starting_structure": "a calculated one from the Alexandria database"}, "ground_state": {"method": "r²SCAN", "program": "dft", "energy_above_hull_meV_per_atom": 33, "magnetic_order": "none"}, "notes_on_the_results": {"notes": ["By Löwdin's projections in the DFT code, Au1's d orbitals hold 9.80 electrons, and dxy + dx²−y² − (dxz + dyz)/2 − dz² is +0.01, with z along the axis of Vzz; Au2's d orbitals hold 9.78 electrons, and dxy + dx²−y² − (dxz + dyz)/2 − dz² is +0.03, with z along the axis of Vzz. These counts move charge from anions to cations, so they compare only between sites with like neighbours, and to about 0.03 electron. A positive imbalance makes Vzz more positive, but uneven p orbitals, which aren't counted, often outweigh it.", "The gradient at Au1 and Au2 is less sure than the known error says. Those of linear gold(I) were 11 to 38% too small, and those of square-planar gold(III) up to 1.9 mm/s off, most of all where the measured one is near zero.", "At Ag and Zn, a coarser mesh of k-points may change the gradient by up to a quarter, or by 0.04 × 10²¹ V/m² where it is small.", "At Ag the asymmetry comes out as 0.00. Only Vzz is given as a value, and it shows only that the gradient is near zero, since in a metal so small a one may be mostly the k-mesh's noise."]}, "run_times": {"this_property": ["r²SCAN single point with electric field gradients (7 atoms, 3,150 k-points): 90 s on 4 vCPUs (Intel Xeon).", "r²SCAN single point with electric field gradients on a coarser k-mesh as a check (7 atoms, 1,452 k-points): 39 s on 4 vCPUs (Intel Xeon).", "r²SCAN single point (7 atoms, 720 k-points): 19 s on 4 vCPUs (AMD EPYC).", "Together these used 9.9 vCPU-minutes."]}}